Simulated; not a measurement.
{"material": "amorphous Sm₀.₇B₀.₃O₁.₅ on GaN", "family": "amorphous insulators on GaN and silicon carbide", "design": {"channel": "GaN", "host": "Sm", "guest": "B", "share": 0.3, "nitrogen": 0}, "what": "one cell of amorphous Sm₀.₇B₀.₃O₁.₅", "formula": "Sm28B12O60", "method": "Quenched from the melt with the learned potential PET-MAD, which also gave the vibrations, and relaxed with its cell in r²SCAN (our DFT code). The gap with vibrations is from one snapshot, so its difference from the gap at rest is noisy. A gap is at Γ. It passes over one filled level for every 20 anions, and up to as many empty ones that are spread over fewer than ten atoms. The optical permittivity is from r²SCAN in VASP.", "check_against_measurements": {"summary": "Barriers for holes were compared with 18 photoemission values from three groups, mostly of simple oxides on GaN. A change of insulator within one group's values was 0.63 eV off, against 1.03 eV for predicting no change, but among the metal oxides alone it was hardly better than predicting no change. Barriers for electrons failed the same check (1.6 eV off, no better than no change), and oxynitrides, the interface's own dipole and the other properties are unchecked.", "properties": {"barrier for holes": {"bar": "missed, with an error in a change of 0.63 eV, where 0.5 was allowed and predicting no change gives 1.03", "least_change_taken_as_resolved": "0.65 eV"}}, "failed": {"barrier for electrons": "an error in a change of 1.63 eV, against a bar of 0.50 and 1.60 for predicting no change"}}, "known_limit": "Against 12 measured cases on GaN and SiC, ten of this method's conduction edges were within about 0.8 eV, as often high as low. MgO's was about 3 eV too low, and that of an oxide of Al and Ti 1.5 eV too high. So a change in the barrier for electrons between insulators was no better than predicting none. Where our DFT code holds a lanthanide's 4f shell in the core, it uses pslibrary's PAW files with an added f projector. That projector was set by agreement with VASP, so a repeat in VASP isn't wholly independent.", "caveats": ["The learned potential treated Sm as Y. DFT has Sm with its 4f shell in the core, so the edges leave out any 4f levels.", "By our own rule, a cell is partly crystallised if its cations' strongest Bragg peak is over half a perfect crystal's. Glassy ones have 0.15 to 0.4 of it, and some lie between.", "The hybrid's gaps of these glasses can miss those of real films by about 2 eV either way. Silica's is 9.9 eV against a measured 8.9 (Afanas'ev and Stesmans, 2000), and MgO's barriers on GaN are 2.3 eV for holes and 0.1 for electrons, against a measured 1.2 and 2.8 (Supardan and colleagues, 2019)."], "quench_ps": 14.4, "partly_crystallised": false, "density_g_cm3": 6.348, "optical_permittivity_zz": 3.669, "gap_ev": {"r2scan": 4.527, "hse06": 5.573, "dielectric_dependent_pbe0": 6.525, "dielectric_dependent_pbe0_with_vibrations": 6.058}, "cations": {"B": {"anions_around": 3.0, "median_bond_angstrom": 1.378}, "Sm": {"anions_around": 7.107, "median_bond_angstrom": 2.411}}, "largest_force_left_ev_angstrom": 0.057, "structure_from_learned_potential": {"lattice_angstrom": [[11.008, 0.0, 0.0], [0.0, 11.008, 0.0], [0.0, 0.0, 11.008]], "sites_fractional": [["B", 0.8736, 0.716, 0.6961], ["B", 0.3036, 0.687, 0.3285], ["B", 0.9698, 0.8585, 0.1593], ["Sm", 0.0056, 0.5985, 0.2688], ["Sm", 0.5164, 0.5449, 0.3317], ["O", 0.1139, 0.3064, 0.5452], ["O", 0.2209, 0.1445, 0.0224], ["Sm", 0.166, 0.0658, 0.2327], ["O", 0.86, 0.784, 0.5914], ["O", 0.1428, 0.377, 0.7982], ["O", 0.9949, 0.1979, 0.2409], ["O", 0.6527, 0.9149, 0.476], ["O", 0.4163, 0.9493, 0.6497], ["B", 0.3233, 0.2054, 0.976], ["O", 0.0506, 0.6347, 0.4696], ["O", 0.9572, 0.4456, 0.1168], ["O", 0.3368, 0.1701, 0.4993], ["O", 0.3642, 0.6621, 0.222], ["Sm", 0.5225, 0.0671, 0.7869], ["O", 0.3273, 0.6087, 0.4239], ["Sm", 0.262, 0.2589, 0.685], ["O", 0.1216, 0.0213, 0.4143], ["B", 0.1763, 0.4814, 0.8582], ["O", 0.6515, 0.0817, 0.9557], ["Sm", 0.6972, 0.2798, 0.556], ["O", 0.6882, 0.1432, 0.7072], ["Sm", 0.7817, 0.5709, 0.5036], ["Sm", 0.3047, 0.9633, 0.471], ["O", 0.9624, 0.8197, 0.277], ["O", 0.7599, 0.3759, 0.7239], ["O", 0.6126, 0.4592, 0.4946], ["O", 0.3629, 0.1834, 0.8591], ["O", 0.9911, 0.0107, 0.5996], ["Sm", 0.4933, 0.4924, 0.6625], ["O", 0.8323, 0.0727, 0.172], ["Sm", 0.6915, 0.0504, 0.3085], ["Sm", 0.561, 0.7911, 0.6277], ["Sm", 0.9691, 0.3986, 0.6778], ["O", 0.9623, 0.1806, 0.0306], ["O", 0.0994, 0.6785, 0.1058], ["Sm", 0.2118, 0.6218, 0.593], ["O", 0.2254, 0.4761, 0.9721], ["O", 0.3948, 0.7091, 0.9752], ["O", 0.1454, 0.4667, 0.2663], ["O", 0.8633, 0.7611, 0.8119], ["Sm", 0.0192, 0.6954, 0.9308], ["Sm", 0.4253, 0.204, 0.2443], ["Sm", 0.2511, 0.7884, 0.1092], ["O", 0.8707, 0.3793, 0.5], ["O", 0.8887, 0.0225, 0.8426], ["Sm", 0.983, 0.1956, 0.4471], ["O", 0.4502, 0.9003, 0.9036], ["O", 0.8989, 0.5926, 0.6876], ["B", 0.4885, 0.7929, 0.9582], ["O", 0.1951, 0.8241, 0.597], ["O", 0.5343, 0.483, 0.8552], ["O", 0.943, 0.1974, 0.688], ["O", 0.6076, 0.7707, 0.9898], ["O", 0.6549, 0.6256, 0.6742], ["Sm", 0.0687, 0.0328, 0.9285], ["Sm", 0.7932, 0.9952, 0.6322], ["Sm", 0.7222, 0.6839, 0.1523], ["O", 0.3977, 0.6801, 0.6801], ["O", 0.6836, 0.2846, 0.0104], ["O", 0.1316, 0.098, 0.7432], ["O", 0.8376, 0.5861, 0.0086], ["B", 0.6412, 0.8223, 0.3907], ["Sm", 0.0343, 0.8387, 0.4725], ["Sm", 0.7282, 0.5337, 0.8354], ["Sm", 0.3016, 0.8287, 0.7763], ["O", 0.9023, 0.4136, 0.9042], ["O", 0.1499, 0.5935, 0.8011], ["O", 0.2294, 0.2448, 0.2646], ["O", 0.7989, 0.1229, 0.4614], ["O", 0.3093, 0.4423, 0.6066], ["O", 0.6647, 0.8479, 0.2719], ["O", 0.6006, 0.7126, 0.4332], ["O", 0.4254, 0.3804, 0.3215], ["O", 0.0678, 0.9318, 0.1203], ["Sm", 0.8056, 0.2186, 0.8643], ["B", 0.6425, 0.1752, 0.0449], ["B", 0.8979, 0.4727, 0.0145], ["Sm", 0.1291, 0.3419, 0.1159], ["O", 0.1531, 0.8463, 0.9101], ["O", 0.3503, 0.0129, 0.277], ["O", 0.8056, 0.6006, 0.31], ["O", 0.3781, 0.2892, 0.052], ["O", 0.5947, 0.1457, 0.1576], ["O", 0.8857, 0.823, 0.0702], ["B", 0.0231, 0.0988, 0.6814], ["B", 0.4576, 0.1989, 0.5176], ["O", 0.5794, 0.5499, 0.146], ["B", 0.9226, 0.1515, 0.147], ["Sm", 0.4355, 0.4982, 0.0189], ["Sm", 0.2488, 0.3879, 0.4059], ["Sm", 0.7544, 0.9063, 0.9282], ["O", 0.2319, 0.7893, 0.3348], ["O", 0.4842, 0.2554, 0.627], ["O", 0.5449, 0.1717, 0.4313], ["O", 0.657, 0.9072, 0.752]]}, "structure_after_r2scan": {"lattice_angstrom": [[11.839, -0.419, -0.103], [-0.419, 11.24, 0.062], [-0.103, 0.062, 10.433]], "sites_fractional": [["B", 0.8992, 0.7498, 0.7144], ["B", 0.3524, 0.6557, 0.341], ["B", 0.9575, 0.8454, 0.1532], ["Sm", 0.9786, 0.5816, 0.3064], ["Sm", 0.5553, 0.5295, 0.3135], ["O", 0.137, 0.2512, 0.5062], ["O", 0.2106, 0.0816, 0.0063], ["Sm", 0.1533, 0.068, 0.2346], ["O", 0.8387, 0.7938, 0.6112], ["O", 0.1381, 0.3583, 0.807], ["O", 0.9866, 0.174, 0.2386], ["O", 0.6511, 0.9273, 0.4719], ["O", 0.438, 0.9454, 0.6432], ["B", 0.3062, 0.1065, 0.9369], ["O", 0.0423, 0.6452, 0.5054], ["O", 0.9205, 0.4208, 0.1598], ["O", 0.3486, 0.1735, 0.4592], ["O", 0.3883, 0.6522, 0.2188], ["Sm", 0.5191, 0.0846, 0.7913], ["O", 0.3736, 0.5656, 0.4268], ["Sm", 0.2435, 0.2373, 0.6794], ["O", 0.1472, 0.9711, 0.4157], ["B", 0.1725, 0.4673, 0.855], ["O", 0.6573, 0.128, 0.9622], ["Sm", 0.6981, 0.2979, 0.5577], ["O", 0.6913, 0.1617, 0.7075], ["Sm", 0.7635, 0.593, 0.5477], ["Sm", 0.322, 0.9429, 0.4622], ["O", 0.9259, 0.7873, 0.2631], ["O", 0.7772, 0.4033, 0.7379], ["O", 0.6044, 0.461, 0.507], ["O", 0.3113, 0.0676, 0.8098], ["O", 0.9699, 0.0473, 0.5695], ["Sm", 0.4702, 0.4936, 0.6609], ["O", 0.821, 0.0732, 0.1407], ["Sm", 0.6843, 0.0756, 0.3008], ["Sm", 0.5621, 0.7945, 0.6414], ["Sm", 0.9711, 0.448, 0.7001], ["O", 0.9725, 0.1738, 0.0179], ["O", 0.0997, 0.6597, 0.1403], ["Sm", 0.2284, 0.6285, 0.5765], ["O", 0.2215, 0.4784, 0.9752], ["O", 0.4043, 0.7271, 0.9815], ["O", 0.0995, 0.4264, 0.3137], ["O", 0.9854, 0.82, 0.7701], ["Sm", 0.0308, 0.6738, 0.9365], ["Sm", 0.4164, 0.191, 0.1979], ["Sm", 0.2549, 0.7924, 0.1369], ["O", 0.8793, 0.4297, 0.5023], ["O", 0.8644, 0.0309, 0.8343], ["Sm", 0.9679, 0.2694, 0.4264], ["O", 0.4815, 0.9182, 0.9329], ["O", 0.8859, 0.631, 0.7489], ["B", 0.5024, 0.8044, 0.9733], ["O", 0.2079, 0.8276, 0.6192], ["O", 0.4995, 0.4546, 0.8659], ["O", 0.9416, 0.2329, 0.6679], ["O", 0.6118, 0.7729, 0.9927], ["O", 0.6344, 0.6212, 0.7078], ["Sm", 0.0445, 0.987, 0.9103], ["Sm", 0.7842, 0.0127, 0.6266], ["Sm", 0.7432, 0.7037, 0.1585], ["O", 0.3941, 0.6832, 0.6882], ["O", 0.7079, 0.3296, 0.9977], ["O", 0.091, 0.1112, 0.7423], ["O", 0.8489, 0.5795, 0.0326], ["B", 0.6387, 0.8356, 0.383], ["Sm", 0.0378, 0.8543, 0.5323], ["Sm", 0.6846, 0.5146, 0.8916], ["Sm", 0.3183, 0.8447, 0.7994], ["O", 0.952, 0.4328, 0.9365], ["O", 0.1377, 0.5684, 0.787], ["O", 0.2317, 0.2534, 0.2059], ["O", 0.7908, 0.1633, 0.4453], ["O", 0.2885, 0.4296, 0.6087], ["O", 0.663, 0.8656, 0.2583], ["O", 0.6002, 0.7245, 0.4275], ["O", 0.4244, 0.3939, 0.2298], ["O", 0.0546, 0.9175, 0.1358], ["Sm", 0.8244, 0.2311, 0.862], ["B", 0.655, 0.2264, 0.0428], ["B", 0.899, 0.4724, 0.0453], ["Sm", 0.0915, 0.3456, 0.0996], ["O", 0.1719, 0.8229, 0.9379], ["O", 0.33, 0.9873, 0.2406], ["O", 0.7692, 0.5915, 0.3294], ["O", 0.403, 0.1697, 0.9807], ["O", 0.6086, 0.2097, 0.1611], ["O", 0.8882, 0.831, 0.0408], ["B", 0.004, 0.1309, 0.66], ["B", 0.459, 0.1983, 0.5026], ["O", 0.6037, 0.5557, 0.1056], ["B", 0.9218, 0.1382, 0.1324], ["Sm", 0.4162, 0.5189, 0.0383], ["Sm", 0.2648, 0.3706, 0.3855], ["Sm", 0.7307, 0.9457, 0.9613], ["O", 0.2891, 0.7462, 0.3797], ["O", 0.4771, 0.2455, 0.6244], ["O", 0.5456, 0.1794, 0.4199], ["O", 0.6541, 0.9269, 0.7643]]}, "run_times": ["r²SCAN and HSE06 on the channel's crystal in our DFT code (4 atoms): 11 s on 16 vCPUs (Intel Xeon).", "melt, quench and vibrations of the glass with PET-MAD, 6 runs (100 atoms): 1,105 to 3,260 s each on 4 vCPUs (AMD EPYC, Intel Xeon).", "r²SCAN relaxation of the glass in our DFT code, 6 runs (100 atoms): 294 to 645 s each on 16 vCPUs (AMD EPYC, Intel Xeon).", "levels of the glass in our DFT code, once with HSE06 and twice with dielectric-dependent PBE0, 6 runs (100 atoms): 169 to 279 s each on 16 vCPUs (AMD EPYC, Intel Xeon).", "melt and quench of the insulator on the channel with PET-MAD, 10 runs (287 atoms): 917 to 2,361 s each on 16 vCPUs (AMD EPYC, Intel Xeon).", "r²SCAN relaxation of the stack in our DFT code, 10 runs (377 atoms): 479 to 1,450 s each on 16 vCPUs (AMD EPYC, Intel Xeon)."]}